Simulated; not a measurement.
{"formula": "Ag2In2Te3S", "space_group": "C2", "property": "point defect", "of": {"defect": "F on S's site"}, "method": {"name": "HSE06 supercell at one k-point, with the atoms held where r²SCAN+rVV10 left them after a search in PBEsol, and corrected for its size", "program": "VASP 6.6.1, with our DFT code for the band gap and the permittivities, and pydefect 0.10.1 for the correction", "known_error": "Twenty donors' levels were 0.13 eV from measured ones on average, but the eight deeper than 0.1 eV were 0.3 off and the worst 1.2."}, "notes": ["Charges from +1 to −1 were calculated, in a supercell of 48 atoms whose images lie 11.8 Å apart. There, at one mean-value k-point, away from Γ, VASP relaxed eleven defect structures with PBEsol, and then, with r²SCAN+rVV10, the best at each charge that the defect held. A relaxation stops, often at its first step in the second functional, once it is predicted to gain under 4 meV more in the first or 8 meV in the second, and that gain is counted. One that runs out of steps may have up to 50 meV left. The size correction (after Kumagai and Oba) uses a static permittivity of 11.6 to 12.4 by axis.", "Only the nearest neighbours are listed, so longer bonds may be left out.", "The remaining notes are on the crystal's structure and ground state.", "r²SCAN+rVV10 puts Cu's and Ag's filled d levels too high, so such a compound's gap is typically 0.6 to 1.1 eV too narrow, and can close.", "With spin–orbit coupling a gap in r²SCAN+rVV10 is usually too narrow, so it needn't be nearer the real one than the gap without."], "caution": "Some of these results are doubtful; see the notes after them.", "values": {"host_band_gap_eV": 1.06, "stable_charges": [1, -1], "further_charges_may_be_stable": true, "transition_levels": [{"charges": "+1/-1", "above_valence_band_eV": 1.01, "below_conduction_band_eV": 0.05}]}, "structure": {"cell": {"a": 13.753, "b": 6.366, "c": 6.272, "beta": 116.12}, "sites": [["Ag", "4c", 0.1113, 0, 0.8247], ["In", "4c", 0.1216, 0.4691, 0.3816], ["Te", "2a", 0, 0.735, 0], ["Te", "4c", 0.248, 0.2225, 0.2353], ["S", "2b", 0, 0.2532, 0.5]], "relaxed_in": "r²SCAN+rVV10", "starting_structure": "a calculated one, made by putting other elements into a structure from the Materials Project or the Crystallography Open Database and relaxing it with the learned potential PET-OMat"}, "ground_state": {"method": "r²SCAN+rVV10", "program": "our DFT code", "energy_above_hull_meV_per_atom": 22, "magnetic_order": "none"}, "notes_on_the_results": {"notes": ["VASP then ran HSE06 on three of the defect's structures and on the perfect cell, with the atoms held. Those are the states that were stable in r²SCAN or might become so, and the hybrid hasn't tested any other charge. The valence-band top is the perfect cell's highest level, moved by r²SCAN's step from its k-point to the true top, and the gap of 1.1 eV is HSE06's by our DFT code. These values leave out spin–orbit coupling, which narrows the ground state's gap by 0.11 eV.", "As the Fermi level rises through the gap, the defect's charge goes from +1 to −1. (+1/−1) lies 1.01 eV above the valence-band top and 0.05 eV below the conduction-band bottom. It takes more than one electron at once, but there the charge 0 lies 0.04 eV higher by a hydrogen-like estimate, so near that a negative U isn't shown.", "Counting from the valence-band top, the study from r²SCAN+rVV10's energies, in the same gap, has (+1/−1) at 0.81 eV.", "At a charge of +1, it has 2 In at 2.18 Å, where S had 2 Ag at 2.52 Å and 2 In at 2.52 Å (of which 2 Ag are now 3.97 to 4.04 Å away), and lies 0.9 Å off the site, and 2 Ag atoms have moved 0.9 Å away from the defect's site. At a charge of −1, it has 1 In at 2.19 Å and 2 Ag at 2.42 Å, where S had 2 Ag at 2.52 Å and 2 In at 2.52 Å (of which 1 In is now 3.27 Å away), and lies 1.3 Å off the site, and 2 In atoms have moved 0.6 to 0.8 Å towards the defect's site.", "The level (+1/−1) lies so near the conduction-band bottom that the charge −1 may not be stable."]}, "run_times": {"this_property": ["Our DFT code, r²SCAN single point, 2 runs (8 atoms): 9 s (36 k-points) and 50 s (147 k-points) on 4 vCPUs.", "Our DFT code, r²SCAN single point with band energies, 3 runs (8 atoms): from 18 s (96 k-points, bands at 5 k-points) to 88 s (96 k-points, bands at 141 k-points) on 4 vCPUs, summing to 2.1 min.", "Our DFT code, HSE06 single point with band energies (8 atoms, 60 k-points, bands at 1 k-point): 2.1 min on 16 vCPUs (AMD EPYC).", "Our DFT code, HSE06 single point (8 atoms, 60 k-points): 2.0 min on 16 vCPUs (AMD EPYC).", "Our DFT code, r²SCAN DFPT Γ-point phonons, permittivity and Born charges with their ground state (8 atoms, 147 k-points, further k-points of its own for the field's response): 9.1 min on 4 vCPUs (Intel Xeon 6975P-C).", "pydefect, finite-size charge corrections, 13 runs: 2 to 3 s each on 4 vCPUs (AMD EPYC), summing to 28 s.", "Its runs, timed or not, include those on the perfect crystal, and the semilocal search for the defect's structures."]}}